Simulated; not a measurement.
{"formula": "Tl2CuCl2F2", "space_group": "Cmce", "property": "electric field gradients and quadrupole couplings", "method": {"name": "r²SCAN+U+rVV10 (U = 3 eV on Cu)", "program": "dft", "known_error": "In our tests on 74 crystals, none a known magnet or with a U, 83 quadrupole couplings lay typically 10% from the measured ones, but small ones can be far off, and in four salts with nearly degenerate d orbitals Fe's Mössbauer splittings were mostly 1.6 to 3 times too large."}, "notes": ["The gradients are for atoms at rest. Vzz is the tensor's principal value of largest size. A coupling is the size of eQVzz/h, for the isotope's tabulated quadrupole moment Q (Stone, IAEA, INDC(NDS)-0833, 2021).", "Spin–orbit coupling is left out, which can move the gradients at and beside Tl. In our tests it moved some heavy elements' by next to nothing, and Bi's in Bi₂Se₃ by over half.", "We haven't compared a gradient at Tl with measurement, so the known error doesn't cover it.", "The gradients are those of the magnetic state, whose order, uneven filling of the orbitals or slight distortion can give a site a gradient or an asymmetry that the structure's symmetry forbids. Where it makes a site's atoms differ, the largest is given. An NQR line leaves out the hyperfine field of that order, which would split it.", "The remaining notes are on the crystal's structure and ground state.", "In our tests on five chlorides and bromides, the gap in r²SCAN with a U was up to 1.5 eV too narrow. We have tested no fluoride, whose gap may be several eV too narrow.", "r²SCAN+U+rVV10 can choose the wrong magnetic order, or give one to a crystal that really has none.", "Where Cu is beyond divalent, the gap and the moments can be false: r²SCAN with a U gave both to LaCuO₃, whose films are paramagnetic metals (Wang et al., arXiv:2504.07369, 2025)."], "caution": "The crystal's structure or ground state is in some doubt; see the notes after the results.", "structure": {"cell": {"a": 14.795, "b": 6.323, "c": 6.323}, "sites": [["Tl", "8d", 0.3753, 0, 0], ["Cu", "4a", 0, 0, 0], ["Cl", "8d", 0.1566, 0, 0], ["F", "8f", 0, 0.212, 0.212]], "relaxed_in": "r²SCAN+U+rVV10 (U = 3 eV on Cu)", "starting_structure": "a calculated one, made by putting other elements into a structure from the Materials Project or the Crystallography Open Database and relaxing it with the learned potential PET-OMat"}, "values": {"sites": {"Tl": {"Vzz_1e21_V_per_m2": 5.32, "asymmetry": 0.0}, "Cu": {"Vzz_1e21_V_per_m2": -14.2, "asymmetry": 0.58, "Vzz_axis": "at 90° to its shortest bond (to F)", "isotope": "63Cu", "quadrupole_coupling_size_MHz": 75.3, "highest_NQR_line_MHz": 39.7}, "Cl": {"Vzz_1e21_V_per_m2": 9.69, "asymmetry": 0.19, "isotope": "35Cl", "quadrupole_coupling_size_MHz": 19.2, "highest_NQR_line_MHz": 9.63}, "F": {"Vzz_1e21_V_per_m2": 9.97, "asymmetry": 0.33}}}, "ground_state": {"method": "r²SCAN+U+rVV10", "program": "dft", "energy_above_hull_meV_per_atom": 5, "magnetic_order": "antiferromagnetic"}, "notes_on_the_results": {"notes": ["By Löwdin's projections, Cu's d orbitals hold 9.28 electrons, and dxy + dx²−y² − (dxz + dyz)/2 − dz² is −0.62, with z along the axis of Vzz. These counts move charge from anions to cations, so they compare only between sites with like neighbours, and to about 0.03 electron. A positive imbalance makes Vzz more positive, but uneven p orbitals, which aren't counted, often outweigh it.", "The remaining notes are on the crystal's structure and ground state.", "The electrons with a U may settle in several states, and this is the lowest that a search found in this cell."]}, "run_times": {"this_property": ["r²SCAN+U+rVV10 single point with electric field gradients (28 atoms, 72 k-points, spin-polarised): 48 s on 16 vCPUs (Intel Xeon).", "r²SCAN+U+rVV10 single point (28 atoms, 72 k-points, spin-polarised): 1.9 min on 16 vCPUs (Intel Xeon).", "Together these used 43 vCPU-minutes."]}}